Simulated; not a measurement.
{"formula": "Ag2BiSbSe4", "space_group": "Imma", "property": "effective masses", "method": {"name": "r²SCAN without spin–orbit coupling or phonons, as the bare bands' conductivity masses, averaged over each edge's carriers at 300 K", "program": "The DFT code and BoltzTraP2 26.3.1", "known_error": "In our tests against HSE06 with spin–orbit coupling, r²SCAN's mean masses were 8% off for the electrons of 12 semiconductors and 13% off for the holes of nine, which were mostly too light."}, "notes": ["A carrier's mass is the harmonic mean over directions.", "The distance to the next band is the least at one k-point, among the states within 0.1 eV of the edge.", "Spin–orbit coupling on its heavy atoms can change the masses markedly.", "Coordinates of k are in the reciprocal axes of the conventional cell.", "The remaining notes are on the crystal's structure and ground state.", "r²SCAN puts Cu's and Ag's filled d levels too high, so such a compound's gap is typically 0.6 to 1.1 eV too narrow, and can close."], "structure": {"cell": {"a": 8.181, "b": 8.224, "c": 11.604}, "sites": [["Ag", "4a", 0, 0, 0], ["Ag", "4c", 0.25, 0.25, 0.25], ["Bi", "4b", 0, 0, 0.5], ["Sb", "4d", 0.25, 0.25, 0.75], ["Se", "8h", 0, 0.0015, 0.246], ["Se", "8i", 0.2419, 0.25, 0.0007]], "relaxed_in": "r²SCAN", "starting_structure": "a calculated one from the Alexandria database"}, "values": {"electron_mass_mₑ": 0.24, "electron_masses_by_direction_mₑ": {"along a": 0.24, "along b": 0.24, "along c": 0.25}, "electron_density_of_states_mass_mₑ": 0.93, "effective_density_of_conduction_states_at_300_K_per_cm3": 2.2e+19, "conduction_bottom_at": "near k = (0.4, 0, 0.4)", "distance_to_the_next_conduction_band_eV": 0.0, "hole_mass_mₑ": 0.38, "hole_masses_by_direction_mₑ": {"along c": 0.19, "along b": 0.67, "along a": 0.87}, "hole_density_of_states_mass_mₑ": 0.84, "effective_density_of_valence_states_at_300_K_per_cm3": 1.9e+19, "valence_top_at": "near k = (0, 0.08, 1)", "distance_to_the_next_valence_band_eV": 0.0}, "ground_state": {"method": "r²SCAN", "program": "dft", "energy_above_hull_meV_per_atom": 18, "magnetic_order": "none"}, "run_times": {"this_property": ["r²SCAN single point with band energies, 6 runs (16 atoms, 72 k-points): from 11 s (bands at 27 k-points) to 60 s (bands at 320 k-points) on 16 vCPUs (AMD EPYC), summing to 4.1 min.", "r²SCAN single point with band energies (16 atoms, 72 k-points, bands at 1 k-point): 23 s on 4 vCPUs (AMD EPYC).", "BoltzTraP2, band interpolation and Boltzmann transport (16 atoms, 7 bands, 676 irreducible k-points): 11 s on 4 vCPUs (AMD EPYC).", "Together these used 67 vCPU-minutes."]}}